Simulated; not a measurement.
{"formula": "La2CdCl8", "space_group": "C2/m", "property": "band gap", "method": {"name": "HSE06, without phonons or spin–orbit coupling, but for the values that name the coupling", "program": "dft"}, "notes": ["HSE06's band edges were sought on its k-mesh, at points where the ground state's bands lie at or near their edges, and where its own levels pointed to a narrower gap. So a place that symmetry doesn't fix is usually taken from those bands, and is only rough.", "Coordinates of k are in the reciprocal axes of the conventional cell."], "structure": {"cell": {"a": 19.907, "b": 4.072, "c": 7.232, "beta": 92.22}, "sites": [["La", "4i", 0.3419, 0, 0.6782], ["Cd", "2a", 0, 0, 0], ["Cl", "4i", 0.1044, 0, 0.5297], ["Cl", "4i", 0.133, 0, 0.0296], ["Cl", "4i", 0.264, 0, 0.3118], ["Cl", "4i", 0.4889, 0, 0.766]], "relaxed_in": "r²SCAN+rVV10", "starting_structure": "a calculated one from the Alexandria database"}, "values": {"band_gap_eV": 5.17, "gap_type": "indirect", "valence_top_at": "near k = (0, 0.2, 0)", "conduction_bottom_at": "zone-boundary point k = (0, 0, 0.5)", "least_direct_gap_eV": 5.31, "least_direct_gap_at": "Γ", "band_gap_with_spin_orbit_eV": 5.14}, "ground_state": {"method": "r²SCAN+rVV10", "program": "dft", "energy_above_hull_meV_per_atom": 55, "band_gap_eV": 4.24, "magnetic_order": "none"}, "notes_on_the_results": {"notes": ["The gap with spin–orbit coupling is HSE06's, less the 0.03 eV that the coupling takes from the gap in r²SCAN on this structure."], "on_the_method": {"known_error": "In our tests on ten ionic halides to which it gave 4 to 6 eV, HSE06 was 1.1 to 2.6 eV narrower than the measured band gap."}}, "run_times": {"this_property": ["HSE06 single point with band energies (11 atoms, 25 k-points, bands at 7 k-points): 16 s on 16 vCPUs (Intel Xeon).", "r²SCAN single point, 2 runs (11 atoms): 10 s (36 k-points) and 19 s (135 k-points) on 4 vCPUs (Intel Xeon).", "r²SCAN single point with band energies (11 atoms, 36 k-points, bands at 87 k-points): 12 s on 16 vCPUs (Intel Xeon).", "r²SCAN single point with band energies, 2 runs (11 atoms, 36 k-points): 16 s (bands at 15 k-points) and 19 s (bands at 36 k-points) on 4 vCPUs (Intel Xeon).", "r²SCAN+SOC single point with band energies (11 atoms, 36 k-points, with a search for the band edges over many further k-points): 20 s on 16 vCPUs (Intel Xeon).", "Together these used 17 vCPU-minutes.", "Of these, the runs added for a study of the band edges with spin–orbit coupling (methods run: r²SCAN, r²SCAN+SOC) used 13 vCPU-minutes.", "A calculation may also rest on runs that weren't added for it."]}}